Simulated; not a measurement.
{"formula": "Ag4TeS5", "space_group": "I4/m", "property": "relaxed structure and formation energy", "method": {"name": "r²SCAN", "program": "dft", "known_error": "On compounds other than oxides and halides in our tests, it missed measured formation enthalpies by 0.06 eV per atom and volumes by 1.6% on average. Its competing phases and elements may have used any of our builds. Put on one zero, their energies agreed within 0.13 meV per atom in nine of ten, but about one magnetic run in fifty ended in another state."}, "notes": ["A learned potential took the relaxation's first steps, and DFT finished it. No distortion of lower symmetry was looked for, except any that an order of spins or orbitals brings, so the crystal may be unstable against one.", "The values with spin–orbit coupling rest on a further run, with no atom moved. All the others leave it out.", "The hull is built from a list of measured and predicted phases of these elements, in the same method. Most of those were relaxed by a learned potential and then loosely by DFT, which in a few left the potential's cell as it was.", "In our tests the cohesive energies of 22 transition metals missed by 0.4 eV per atom on average, and a compound carries its elements' errors in proportion.", "The states at the Fermi level are averaged over about 0.1 eV.", "A label such as S1 counts that element's sites, in the structure's order.", "The formation energy is relative to fcc Ag, trigonal Te and orthorhombic S₈.", "Our list of phases has no other structure of this formula, so none was compared."], "values": {"formation_energy_eV_per_atom": -0.039, "energy_above_hull_meV_per_atom": 56, "cohesive_energy_eV_per_atom": 2.89, "band_gap_eV": 0.0, "states_at_fermi_level_per_eV_per_atom": 0.41, "unenhanced_sommerfeld_coefficient_mJ_per_K2_per_mol_of_atoms": 0.97, "density_g_per_cm3": 6.14, "volume_Å3_per_atom": 19.46, "magnetic_order": "none", "formation_energy_with_spin_orbit_eV_per_atom": -0.035, "band_gap_with_spin_orbit_eV": 0.0, "states_at_fermi_level_with_spin_orbit_per_eV_per_atom": 0.41, "dimensions_of_bonding": 3, "is_polar": false, "nearest_neighbours_Å": {"Ag–S": 2.62, "Te–S": 2.62}, "neighbours": {"Ag": "6 S at 2.62 to 2.84 Å [AgS₆ octahedron, angles 86 to 93°]", "Te": "6 S (4 at 2.62 and 2 at 2.64 Å) [TeS₆ octahedron]", "S1": "2 Te at 2.64 Å and 4 Ag at 2.69 Å", "S2": "5 Ag at 2.62 to 2.84 Å and 1 Te at 2.62 Å"}, "shortest_distances_of_other_pairs_Å": {"Ag–Ag": 3.76}, "lowest_mixture_of_other_formulas": [{"formula": "Ag2TeS3", "space_group": "Cc", "share_of_atoms": 0.6, "formation_energy_eV_per_atom": -0.09, "structure_is_from": "the Materials Project"}, {"formula": "AgS2", "space_group": "Pa-3", "share_of_atoms": 0.2, "formation_energy_eV_per_atom": -0.08, "structure_is_by_analogy": true}, {"formula": "Ag2S", "space_group": "Cmcm", "share_of_atoms": 0.2, "formation_energy_eV_per_atom": -0.125, "structure_is_from": "the Materials Project"}], "energy_above_that_mixture_meV_per_atom": 56}, "structure": {"cell": {"a": 8.588, "c": 5.276}, "sites": [["Ag", "8h", 0.2035, 0.3986, 0], ["Te", "2a", 0, 0, 0], ["S", "2b", 0, 0, 0.5], ["S", "8h", 0.0832, 0.7061, 0]], "relaxed_in": "r²SCAN", "before_relaxation": {"source": "a calculated one from the Alexandria database", "space_group": "I4/m", "cell": {"a": 8.631, "c": 5.311}, "sites": [["Ag", "8h", 0.2039, 0.3971, 0], ["Te", "2a", 0, 0, 0], ["S", "2b", 0, 0, 0.5], ["S", "8h", 0.0831, 0.7046, 0]]}}, "notes_on_the_results": {"notes": ["Through its 6 S, Ag shares edges with 9 Ag and 3 Te, and corners with 5 Ag (Ag–S–Ag 173 to 180°) and 1 Te. Through its 6 S, Te shares edges with 12 Ag, and corners with 4 Ag and 2 Te (Te–S–Te 180°).", "No lower state came from starting with parallel spins."]}, "run_times": {"relaxation_and_ground_state": ["The learned potential PET-MAD, first guess at the structure, which DFT may not use (10 atoms): 13 s on 4 vCPUs (Intel Xeon).", "r²SCAN single point, 5 runs (10 atoms): from 9 s (160 k-points, light settings) to 19 s (500 k-points) on 4 vCPUs (AMD EPYC), summing to 64 s.", "r²SCAN relaxation (10 atoms, 180 k-points, 5 steps): 9 s on 16 vCPUs (AMD EPYC).", "r²SCAN single point with band energies (10 atoms, 256 k-points, bands at 191 k-points): 12 s on 16 vCPUs (AMD EPYC).", "r²SCAN single point with density of states (10 atoms, 6×6×6 k-mesh, 12×12×12 k-mesh for the density of states): 5 s on 16 vCPUs (AMD EPYC).", "r²SCAN+SOC single point with density of states (10 atoms, 6×6×6 k-mesh, 12×12×12 k-mesh for the density of states): 26 s on 16 vCPUs (AMD EPYC).", "Together these used 19 vCPU-minutes."]}}